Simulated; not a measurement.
{"formula": "Sr3Al2N4", "space_group": "Pnna", "property": "Seebeck coefficient against doping and temperature", "of": {"carriers": "electrons"}, "method": {"name": "Boltzmann equation at a constant relaxation time, on r²SCAN's bands with spin–orbit coupling", "program": "The DFT code and BoltzTraP2 26.3.1", "known_error": "In our only tests with gaps over 1 eV in r²SCAN, on three oxides and TiCoSb, whose gaps reach 2.2 eV, it fell short of all 14 measured coefficients, typically by a third. Our checks add no k-points between the lines that a note describes, so a value can occasionally be off by several times what they show, above all where many bands cross near an edge, as in a supercell."}, "notes": ["Each mass is that of one parabolic band with as many electrons and the same conductivity or Seebeck coefficient.", "The values without an axis are for grains of all orientations side by side.", "While one sign of carrier conducts, the coefficient depends on how the relaxation time changes with energy, and not on its length. The second set of values has scattering in proportion to the density of states, which in doped crystals missed measurements by more, nearly always falling short, and sometimes had the wrong sign.", "The highest power factor is sought among the dopings of 10¹⁷ to 10²¹ per cm³ that give the coefficient the carriers' own sign, and leave the Fermi level within 0.5 eV of the gap.", "Doping only moves the Fermi level in the static crystal's bands, which is crude at 10²¹ per cm³. Phonon drag and polarons are left out, and whether the crystal can be so doped or so heated isn't calculated.", "The remaining notes are on the crystal's structure and ground state.", "The gap in r²SCAN is typically 20 to 30% too narrow, by our tests."], "caution": "Some of these results are doubtful; see the notes after them.", "values": {"net_doping_per_cm3": [1e+18, 1e+19, 1e+20, 1e+21], "seebeck_coefficient_microvolt_per_K": {"300 K": [-367, -181, -54, null], "600 K": [-459, -266, -103, null], "900 K": [-515, -320, -143, null]}, "seebeck_coefficient_with_scattering_by_density_of_states_microvolt_per_K": {"300 K": [-319, -138, -26, null], "600 K": [-405, -213, -57, null], "900 K": [-456, -260, -86, null]}, "seebeck_coefficient_by_axis_microvolt_per_K": {"a": {"300 K": [-368, -181, -55, null], "600 K": [-460, -267, -104, null], "900 K": [-517, -322, -146, null]}, "b": {"300 K": [-368, -182, -56, null], "600 K": [-462, -268, -107, null], "900 K": [-520, -324, -149, null]}, "c": {"300 K": [-366, -179, -51, null], "600 K": [-455, -260, -96, null], "900 K": [-506, -310, -131, null]}}, "conductivity_over_relaxation_time_1e18_per_ohm_m_s": {"300 K": [0.072, 0.71, 6.2, null], "600 K": [0.067, 0.66, 5.9, null], "900 K": [0.062, 0.61, 5.5, null]}, "conductivity_over_relaxation_time_by_axis_1e18_per_ohm_m_s": {"a": {"300 K": [0.067, 0.66, 5.8, null], "600 K": [0.062, 0.62, 5.6, null], "900 K": [0.058, 0.57, 5.2, null]}, "b": {"300 K": [0.085, 0.84, 7.5, null], "600 K": [0.08, 0.79, 7.2, null], "900 K": [0.075, 0.74, 6.9, null]}, "c": {"300 K": [0.065, 0.64, 5.3, null], "600 K": [0.059, 0.58, 5.0, null], "900 K": [0.053, 0.52, 4.5, null]}}, "fermi_level_above_the_conduction_band_bottom_eV": {"300 K": [-0.04, 0.03, 0.19, null], "600 K": [-0.15, -0.02, 0.17, null], "900 K": [-0.27, -0.09, 0.15, null]}, "conductivity_mass_in_electron_masses": {"300 K": [0.39, 0.4, 0.45, null], "600 K": [0.42, 0.42, 0.48, null], "900 K": [0.46, 0.46, 0.51, null]}, "seebeck_mass_in_electron_masses": {"300 K": [0.37, 0.38, 0.39, null], "600 K": [0.38, 0.39, 0.4, null], "900 K": [0.4, 0.4, 0.41, null]}, "highest_power_factor_over_relaxation_time_1e10_W_per_m_K2_s": {"300 K": 2.5, "600 K": 6.6, "900 K": 11}, "doping_at_that_power_factor_per_cm3": {"300 K": 2e+19, "600 K": 5e+19, "900 K": 1e+20}, "seebeck_coefficient_at_that_power_factor_microvolt_per_K": {"300 K": -130, "600 K": -140, "900 K": -146}, "gap_of_these_bands_eV": 2.43}, "structure": {"cell": {"a": 5.908, "b": 9.981, "c": 9.565}, "sites": [["Sr", "4c", 0.25, 0, 0.0949], ["Sr", "8e", 0.1167, 0.1551, 0.4151], ["Al", "4c", 0.25, 0, 0.77], ["Al", "4d", 0.6697, 0.25, 0.25], ["N", "8e", 0.0205, 0.0973, 0.6703], ["N", "8e", 0.132, 0.646, 0.6283]], "relaxed_in": "r²SCAN", "starting_structure": "a calculated one from the Materials Project"}, "ground_state": {"method": "r²SCAN", "program": "dft", "energy_above_hull_meV_per_atom": 0, "magnetic_order": "none"}, "notes_on_the_results": {"notes": ["The bands have a gap of 2.43 eV, against a gap of 2.43 eV without spin–orbit coupling.", "Within 0.3 eV of their bottom, the conduction bands have minima at Γ (one valley).", "The sums count the calculated bands' states within 1.2 eV of the band edges, with BoltzTraP2's limit on the Fermi function's argument (fd._FD_XMAX) set to 60. For the second set, our script finds the mean squared velocity at each energy in bins of 0.005 meV, on up to eight randomly shifted k-meshes.", "BoltzTraP2 interpolated the bands from 281 k-points that symmetry leaves distinct, and misses further points near the edges by about 1 meV. The crystal's lattice planes lie up to 10.0 Å apart, so each k-point near a band edge was put on a line of 12 across the zone, at right angles to those planes. As a check, the sums were repeated with lines of half as many, and with a Fourier series that is smoother from one line to the next, each time with other random shifts. That changes the given tables of Seebeck coefficients and conductivities by 5% or less, with a coefficient's size taken as at least 86 μV/K and at most 500.", "A null Seebeck coefficient at one doping is where the Fermi level would lie over 0.5 eV beyond the gap, which wasn't calculated.", "The remaining notes are on the crystal's structure and ground state.", "Learned potentials relaxed some other structures of this formula and put them higher, and DFT didn't calculate them, so one may still be lower."]}, "run_times": {"this_property": ["r²SCAN+SOC single point with band energies, 2 runs (36 atoms, 16 k-points): 4 s (bands at 20 k-points) and 4 s (bands at 29 k-points) on one H100 GPU.", "r²SCAN+SOC single point with band energies (36 atoms, 16 k-points, bands at 92 k-points): 1.7 min on 16 vCPUs (AMD EPYC).", "r²SCAN+SOC single point with band energies, 2 runs (36 atoms, 16 k-points, bands at 91 k-points): 6.2 to 9.7 min each on 16 vCPUs (Intel Xeon).", "BoltzTraP2, band interpolation and Boltzmann transport, 3 runs (36 atoms, 24 bands): from 16 s to 19 s (both of those: 281 irreducible k-points) on 4 vCPUs (AMD EPYC), summing to 52 s.", "BoltzTraP2, band interpolation and search for valleys (36 atoms, 24 bands, 105 irreducible k-points): 2 s on 4 vCPUs (AMD EPYC).", "Together these used 4.8 vCPU-hours and 8 s of an H100."]}}